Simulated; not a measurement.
{"formula": "Ru5Rh4", "space_group": "I4/mmm", "property": "optical response and colour of a metal", "method": {"name": "r²SCAN", "program": "dft", "known_error": "In our tests on 21 metals, its reflectance near 633 nm missed the measured one by 4 percentage points in the median, but by 19 to 28 in copper, TiN and AuAl₂, and in an earlier test by 38 in VN."}, "notes": ["The spectrum is that of independent particles, without local fields or spin–orbit coupling. The free electrons' damping isn't calculated, but taken as 0.1 eV. The transitions between bands are smeared by 0.1 eV, and their lifetimes, which would smooth peaks and dips, are left out.", "A reflectance is a flat surface's at normal incidence, and the colour is that of its mirror reflection in daylight. They and ε are means over polarisations. The film is free-standing and has that mean ε, and the sunlight is AM1.5G. The sphere is far smaller than the wavelength, and a value for a range is a mean over photon energy.", "The lowest plasmon is taken as the first energy at which ε₁ rises through zero with an ε₂ under 2, or under 5 if that zero is sharp. The strongest peak of energy loss can lie far higher. Over 8 eV ε₁ often grazes zero, so the plasmon can be many eV wide, and another zero could have counted. Its energy hasn't been tested against measurement."], "values": {"unscreened_plasma_energy_of_free_electrons_eV": 6.44, "least_unscreened_plasma_energy_over_polarisations_eV": 6.08, "polarisation_of_plasmon_and_onset": "along c", "lowest_plasmon_eV": 9.71, "interband_onset_eV": null, "reflectance_percent": {"450 nm": 77, "550 nm": 79, "633 nm": 79, "650 nm": 79}, "permittivity_at_633_nm": {"ε1": -33, "ε2": 42}, "interband_ε2": {"0.5 eV": 287, "0.75 eV": 129, "1 eV": 81, "1.25 eV": 65, "1.5 eV": 56, "2 eV": 40, "3 eV": 20, "5 eV": 4.1}, "plasmonic_quality_−ε1/ε2_at_633_nm": 0.79, "colour_CIELAB": {"L*": 91, "a*": -1, "b*": 1, "C*": 1}, "sunlight_absorbed_by_an_opaque_piece_percent": 18, "daylight_through_a_10_nm_film_percent": 7, "width_of_hyperbolic_range_eV": 0.0, "absorption_of_a_small_sphere_in_water_um2_per_um3": {"400 to 700 nm": 5.8, "700 to 1350 nm": 1.5}, "mean_interband_ε2_from_800_to_2500_nm": 104}, "structure": {"cell": {"a": 8.038, "c": 3.791}, "sites": [["Ru", "2a", 0, 0, 0], ["Ru", "8h", 0.3354, 0.3354, 0], ["Rh", "8i", 0.3288, 0, 0]], "relaxed_in": "r²SCAN", "starting_structure": "a calculated one from the Alexandria database"}, "ground_state": {"method": "r²SCAN", "program": "dft", "energy_above_hull_meV_per_atom": 42, "magnetic_order": "none"}, "notes_on_the_results": {"notes": ["The free electrons' plasma energy is 6.44 eV (6.1 across c and 7.1 along c). The plasmon is given for light polarised along c, where the crystal conducts best. With the transitions between bands, the lowest plasmon lies at 9.71 eV, where that polarisation's ε₁ rises through zero and ε₂, with the free electrons' part, is 1.0.", "For light polarised along c, the ε₂ of the transitions between bands is already over 1 at 0.3 eV, the lowest energy that is looked at, so no onset is given. A clear window, in which it stays under 1 just above the plasmon, is looked for only where the plasmon lies under 5 eV.", "The absorption of a small sphere of it in water has no strong, clear peak between 0.5 and 5 eV, but rises to 48 μm² per μm³ by 5 eV. The sphere's plasmon needs ε₁ near −3.5 and a small ε₂."]}, "run_times": {"this_property": ["r²SCAN single point with independent-particle optics (9 atoms, 648 k-points, 160 bands, k·p interpolation between the k-points): 2.6 min on 4 vCPUs (AMD EPYC)."]}}